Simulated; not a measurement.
{"formula": "As2S3", "space_group": "P-1", "property": "point defect", "of": {"defect": "interstitial S"}, "method": {"name": "r²SCAN+rVV10 supercell at one k-point, searched from several starting structures in PBEsol, corrected for its size, and set against HSE06's band edges", "program": "VASP 6.6.1, with our DFT code for the band edges and the permittivity, and pydefect 0.10.1 for the correction", "known_error": "This sort of defect wasn't checked systematically, but donors' levels deeper than 0.1 eV were 0.4 eV from measured ones on average, and anion vacancies' 0.6 eV; formation energies were 0.5 eV off for Schottky and Frenkel pairs, nearly all in halides, and a like calculation of neutral oxygen vacancies was 0.8 eV off."}, "notes": ["Charges from +2 to −2 were calculated, in a supercell of 60 atoms whose images lie 10.5 Å apart. There, at one mean-value k-point, away from Γ, VASP relaxed 18 defect structures with PBEsol, and then, with r²SCAN+rVV10, the best at each charge that the defect held. A relaxation stops, often at its first step in the second functional, once it is predicted to gain under 4 meV more in the first or 8 meV in the second, and that gain is counted. One that runs out of steps may have up to 50 meV left. The size correction (after Kumagai and Oba) uses a static permittivity of 5.6 to 9.5 by axis.", "Only its likeliest places were calculated, so a lower one may have been missed. Only the nearest neighbours are listed, so longer bonds may be left out.", "The remaining notes are on the crystal's structure and ground state.", "A real form can lie above another if it is made at high pressure or temperature. DFT can also misrank two forms, as r²SCAN puts rutile above anatase, and hcp Co above bcc.", "The gap in r²SCAN+rVV10 is typically 20 to 30% too narrow, by our tests."], "caution": "Some of these results are doubtful; see the notes after them.", "values": {"stable_charges": null, "transition_levels": null, "formation_energy_with_fermi_level_at_valence_band_top_eV": null, "formation_energy_with_fermi_level_in_mid_gap_eV": null}, "structure": {"cell": {"a": 5.759, "b": 8.807, "c": 10.266, "alpha": 77.9, "beta": 76.19, "gamma": 89.85}, "sites": [["As", "2i", 0.0648, 0.1369, 0.3318], ["As", "2i", 0.1881, 0.8271, 0.1626], ["As", "2i", 0.3766, 0.6764, 0.8339], ["As", "2i", 0.3911, 0.3616, 0.6723], ["S", "2i", 0.0543, 0.2759, 0.6262], ["S", "2i", 0.0985, 0.0804, 0.1213], ["S", "2i", 0.2475, 0.4236, 0.881], ["S", "2i", 0.2427, 0.3802, 0.2523], ["S", "2i", 0.311, 0.7761, 0.6228], ["S", "2i", 0.4986, 0.1182, 0.7556]], "relaxed_in": "r²SCAN+rVV10", "starting_structure": "a measured one from the Crystallography Open Database"}, "ground_state": {"method": "r²SCAN+rVV10", "program": "our DFT code", "energy_above_hull_meV_per_atom": 6, "magnetic_order": "none"}, "notes_on_the_results": {"notes": ["The band edges are HSE06's, by our DFT code, 2.6 eV apart. Aligned by the mean electrostatic potential, HSE06's valence-band top lies 0.31 eV below r²SCAN+rVV10's, and its conduction-band bottom 0.30 eV above r²SCAN+rVV10's, whose gap is 2.03 eV with the supercell's settings. Unless it is said below, a deep level stays put while those edges move, so its depth changes by that edge's shift.", "The defect's levels aren't settled, since at a charge of −2 the whole cell rearranged. Started from the same rearrangement, the perfect supercell gains nothing that matters in PBEsol, so the rearrangement is the defect's own, and reaches too far for this cell.", "The study goes on without counting those runs of the defect, so none of the numbers below is settled. That leaves no calculated state at a charge of −2, though one there may be stable. It may lie far lower, so any formation energy below may be far too high, and any charge beyond those that were calculated is a guess. The states that are counted give no level in the gap.", "At a charge of 0, it has 1 S at 2.02 Å and 1 As at 2.28 Å, and one S atom has moved 0.9 Å away from it.", "Formation energy, not settled: 0.71 eV with the Fermi level in mid-gap (0.71 eV at the valence-band top and 0.71 eV at the conduction-band bottom), under the conditions of growth that favour the defect most, with a chemical potential, counted from the element at 0 K, of 0.00 eV for S, in equilibrium with elemental S. Under the conditions that favour it least, it costs 0.18 eV more.", "At a charge of +2 and −2 at least one starting structure didn't settle, or rearranged the whole cell, and is left out.", "These further numbers aren't settled. A state at a charge of −2 isn't counted, since the whole cell rearranged. If it is counted, then by r²SCAN+rVV10's own states, at +2, +1, 0 and −2, (0/−2) lies 0.51 eV below the conduction-band bottom.", "The test by which the rearrangement is called the defect's own counts from a perfect supercell that had already rearranged with no defect. By PBEsol, that cell's atoms had moved by 0.23 Å in the root mean square, and it had fallen by 0.14 eV (2 meV per atom). So at the search's rough settings the crystal itself isn't stable, and the rearrangement may not be the defect's own.", "The remaining notes are on the crystal's structure and ground state.", "The crystal lies 6 meV per atom above another structure of this formula, a measured one (COD 9008211) in space group P2_1/c."]}, "run_times": {"this_property": ["Our DFT code, r²SCAN single point (20 atoms, 24 k-points): 14 s on 4 vCPUs (AMD EPYC).", "Our DFT code, r²SCAN single point (20 atoms, 84 k-points): 11 s on 16 vCPUs (AMD EPYC).", "Our DFT code, r²SCAN single point with band energies, 4 runs (20 atoms): from 8 s (24 k-points, bands at 30 k-points) to 17 s (24 k-points, bands at 85 k-points) on 16 vCPUs (AMD EPYC), summing to 44 s.", "Our DFT code, HSE06 single point with band energies (20 atoms, 24 k-points, bands at 3 k-points): 2.2 min on 32 vCPUs (AMD EPYC).", "Our DFT code, r²SCAN DFPT Γ-point phonons, permittivity and Born charges with their ground state (20 atoms, 36 k-points, further k-points of its own for the field's response): 1.7 min on 16 vCPUs (AMD EPYC).", "pydefect, finite-size charge corrections, 15 runs: 2 s each on 4 vCPUs (Intel Xeon), summing to 30 s.", "Its runs, timed or not, include those on the perfect crystal, and any on an element, but not those behind its hull of competing phases."]}}